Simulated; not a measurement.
{"formula": "La8Ag2Al", "space_group": "C2/m", "property": "optical response and colour of a metal", "method": {"name": "r²SCAN", "program": "dft", "known_error": "In our tests on 21 metals, its reflectance near 633 nm missed the measured one by 4 percentage points in the median, but by 19 to 28 in copper, TiN and AuAl₂, and in an earlier test by 38 in VN."}, "notes": ["The spectrum is that of independent particles, without local fields or spin–orbit coupling. The free electrons' damping isn't calculated, but taken as 0.1 eV. The transitions between bands are smeared by 0.1 eV, and their lifetimes, which would smooth peaks and dips, are left out.", "A reflectance is a flat surface's at normal incidence, and the colour is that of its mirror reflection in daylight. They and ε are means over polarisations. The film is free-standing and has that mean ε, and the sunlight is AM1.5G. The sphere is far smaller than the wavelength, and a value for a range is a mean over photon energy.", "r²SCAN misplaces the f levels of La, so the transitions from or to them are unreliable.", "The lowest plasmon is taken as the first energy at which ε₁ rises through zero with an ε₂ under 2, or under 5 if that zero is sharp. The strongest peak of energy loss can lie far higher. Over 8 eV ε₁ often grazes zero, so the plasmon can be many eV wide, and another zero could have counted. Its energy hasn't been tested against measurement."], "structure": {"cell": {"a": 18.948, "b": 5.272, "c": 7.566, "beta": 111.38}, "sites": [["La", "4i", 0.0857, 0, 0.4632], ["La", "4i", 0.1712, 0, 0.9875], ["La", "4i", 0.3094, 0, 0.6821], ["La", "4i", 0.4779, 0, 0.2285], ["Ag", "4i", 0.3251, 0, 0.2931], ["Al", "2a", 0, 0, 0]], "relaxed_in": "r²SCAN", "starting_structure": "a calculated one from the Alexandria database"}, "values": {"unscreened_plasma_energy_of_free_electrons_eV": 2.48, "least_unscreened_plasma_energy_over_polarisations_eV": 2.26, "polarisation_of_plasmon_and_onset": "in the direction in which the crystal conducts best", "lowest_plasmon_eV": 10.83, "interband_onset_eV": null, "reflectance_percent": {"450 nm": 62, "550 nm": 66, "633 nm": 67, "650 nm": 67}, "permittivity_at_633_nm": {"ε1": -12, "ε2": 22}, "interband_ε2": {"0.5 eV": 92, "0.75 eV": 68, "1 eV": 49, "1.25 eV": 40, "1.5 eV": 31, "2 eV": 21, "3 eV": 8.8, "5 eV": 3.6}, "plasmonic_quality_−ε1/ε2_at_633_nm": 0.53, "colour_CIELAB": {"L*": 85, "a*": -1, "b*": 4, "C*": 4}, "sunlight_absorbed_by_an_opaque_piece_percent": 33, "daylight_through_a_10_nm_film_percent": 23, "width_of_hyperbolic_range_eV": 0.0, "absorption_of_a_small_sphere_in_water_um2_per_um3": {"400 to 700 nm": 18, "700 to 1350 nm": 4.0}, "mean_interband_ε2_from_800_to_2500_nm": 53}, "ground_state": {"method": "r²SCAN", "program": "dft", "energy_above_hull_meV_per_atom": 24, "magnetic_order": "none"}, "notes_on_the_results": {"notes": ["The free electrons' plasma energy is 2.48 eV (2.6 along b, 2.5 perpendicular to the bc plane and 2.3 along c). The plasmon is given for light polarised in the direction in which the crystal conducts best. That polarisation's ε₁ first rises through zero at 0.61 eV, but with an ε₂ of 67 that is too damped to count as a plasmon. The lowest zero that is sharp, or has little loss, is the plasmon at 10.83 eV.", "For light polarised in the direction in which the crystal conducts best, the ε₂ of the transitions between bands is already over 1 at 0.3 eV, the lowest energy that is looked at, so no onset is given. A clear window, in which it stays under 1 just above the plasmon, is looked for only where the plasmon lies under 5 eV.", "At 633 nm, depending on the polarisation, the reflectance runs from 63 to 69%, a contrast of 6 points.", "The absorption of a small sphere of it in water has no strong, clear peak between 0.5 and 5 eV, but rises to 138 μm² per μm³ by 5 eV. The sphere's plasmon needs ε₁ near −3.5 and a small ε₂.", "From 0.3 eV, the lowest energy that is looked at, to 0.90 eV, ε₁ is negative for one polarisation and positive for another. But to count as hyperbolic it has to be larger in size than ε₂ in both, and no such range is 0.05 eV wide. Within that stretch it comes nearest at 0.43 eV, where ε is −20 + 129i at 10° from a and 17 + 113i nearly perpendicular to the ab plane."]}, "run_times": {"this_property": ["r²SCAN single point with independent-particle optics (11 atoms, 200 k-points, 100-point k-mesh for the optics, 258 bands, k·p interpolation between the k-points): 72 s on 16 vCPUs (AMD EPYC)."]}}